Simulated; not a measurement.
{"material": "Fm-3m Pt(111) on Fd-3m LuRh₂(111)", "family": "joints between two conductors", "design": {"substrate": "LuRh2", "film": "Pt", "fit": 1}, "method": "One abrupt interface between two stoichiometric slabs in vacuum, at 0 K, with the film strained to the substrate. Indices are on the axes of each space group's standard setting. Each crystal was relaxed beforehand in r²SCAN+rVV10 in VASP. The learned potential PET-MAD ranked its faces and endings, and with D3 chose the arrangement, and but for magnetic metals and some other magnets set the film's thinning and inner displacements and each slab's far face, which DFT holds as they are. r²SCAN+rVV10 in our DFT code (PAW, 480 eV, dipole correction) relaxed up to 6 Å on each side of the interface, and the same atoms of each slab alone, for up to three pairs of endings. The values are those of the pair with the highest work of separation less the cost of its two cuts, which is the potential's less what the bare slabs gain in DFT.", "check_against_measurements": {"summary": "The works were compared with published values for 30 pairs. The 6 pairs of solid elements, whose values rest on estimated surface energies, were 0.27 J/m² off (root mean square), but the 24 of a metal on a carbide, nitride or boride, mostly measured as liquid drops and then raised by 28% (the median by which the solid metals' calculated surface energies exceed their liquids' measured surface tensions), were 1.3 J/m² too high on average, and their differences hardly beat predicting none (1.15 against 1.26 J/m²). The work functions of 41 faces, nearly all of elements, were 0.31 eV off, and 0.11 eV too low on average. Works between other compounds, and the distance, are unchecked. About a fifth of the library was added after this comparison: most of its magnets, ordered alloys and semimetals, every crystal of over 24 atoms, and those with Pr, Nd or a noble gas.", "properties": {"work of separation": {"bar": "missed, with an error in a change of 1.18 J/m², against a bar of 0.45 and 1.44 for predicting no change", "least_change_taken_as_resolved": "1.45 J/m²"}, "contact potential": {"bar": "missed, with an error in a change of 0.41 eV, against a bar of 0.30 and 0.82 for predicting no change", "least_change_taken_as_resolved": "0.45 eV"}}}, "known_limit": "Where our DFT code holds a lanthanide's 4f shell in the core, it uses pslibrary's PAW files with an added f projector. That projector was set by agreement with VASP, so a repeat in VASP isn't wholly independent.", "warnings": ["The 4f electrons of Lu are held in the core, as for a trivalent atom, by pslibrary's PAW files with an added f projector that was set by agreement with VASP.", "Nothing tests how far the two crystals would react in time, or whether this interface could be grown. Other faces, endings or oxygen contents can give very different values."], "caution": "Some of these results are doubtful; see the notes after them.", "substrate": {"formula": "LuRh2", "space_group": "Fd-3m", "lattice_lengths_A": [7.389, 7.389, 7.389], "face": "(111)", "cells_in_the_ending": 1, "outer_planes_before_relaxing": "Lu, Rh at 0.5 Å, Lu at 1.1 Å, Rh₃ at 2.7 Å", "on_the_relaxed_bare_face": "each element's outermost atom lies at a depth of 0.0 Å for Lu and 0.3 Å for Rh", "bare_work_function_eV": 3.84}, "film": {"formula": "Pt", "space_group": "Fm-3m", "lattice_lengths_A": [3.935, 3.935, 3.935], "face": "(111)", "cells_in_the_ending": 1, "outer_planes_before_relaxing": "Pt, Pt at 2.3 Å", "note": "The lattice lengths are the unstrained crystal's, and the bare levels the strained film's.", "bare_work_function_eV": 5.71}, "fit": "13 cells of Pt(111) on 4 of LuRh₂(111), with [4-1-3] along [10-1], in 94.6 Å² and 150 atoms; the film is strained by +4.2% and +4.2% in the plane and −4.7% along its normal", "values": {"work_of_separation_J_per_m2": 5.56, "shortest_distance_across_A": 2.61, "contact_potential_eV": 1.88}, "standard_errors": {}, "definitions": {"work_of_separation_J_per_m2": "The energy to part the interface into two relaxed slabs, with the film still strained.", "shortest_distance_across_A": "The shortest distance between an atom of the substrate and one of the film.", "contact_potential_eV": "The film's work function less the substrate's, on the bare faces that join."}, "search": ["the learned potential PET-MAD, with D3's dispersion, relaxed 48 placings of 3 pairs of endings, and has a work of separation of 5.25 J/m² for this one", "LuRh₂ ends, before relaxing and in one cell of its face, in Lu, Rh at 0.5 Å, Lu at 1.1 Å, Rh₃ at 2.7 Å"], "other_endings": ["in the same DFT with LuRh₂ ending in Lu, Rh₃ at 1.6 Å, which ranks 1.43 J/m² behind: contact potential +3.12 eV and work of separation 4.23 J/m², with a bare work function of 2.60 eV for LuRh₂ and Pt–Rh nearest across (its joined cell's furthest atom, of Pt, moved 1.39 Å; less sure, for a rearranged joined cell)", "in the same DFT with LuRh₂ ending in Rh₃, Lu at 1.6 Å, Rh at 2.1 Å, Lu at 2.7 Å, which ranks 1.52 J/m² behind: contact potential +0.47 eV and work of separation 4.04 J/m², with a bare work function of 5.24 eV for LuRh₂ and Pt–Rh nearest across (its joined cell's furthest atom, of Pt, moved 0.60 Å)"], "bonding": "shortest distance across 2.61 Å (Pt–Rh, the film's atom first); contacts within 1.17 times their covalent radii and 0.7 Å of both atoms' shortest: Pt–Rh 12.7 per nm² at 2.61–2.65 Å, Pt–Lu 39.1 per nm² at 2.69–3.09 Å", "structure": {"cell_A": [[10.45, 0.0, 0.0], [-5.225, 9.05, 0.0], [0.0, 0.0, 38.4]], "symbols": "Rh Rh Rh Lu Rh Lu Rh Rh Rh Lu Rh Lu Rh Rh Rh Lu Rh Lu Rh Rh Rh Lu Rh Lu Rh Rh Rh Lu Rh Lu Rh Rh Rh Lu Rh Lu Rh Rh Rh Lu Rh Lu Rh Rh Rh Lu Rh Lu Rh Rh Rh Lu Rh Lu Rh Rh Rh Lu Rh Lu Rh Rh Rh Lu Rh Lu Rh Rh Rh Lu Rh Lu Pt Pt Pt Pt Pt Pt Pt Pt Pt Pt Pt Pt Pt Pt Pt Pt Pt Pt Pt Pt Pt Pt Pt Pt Pt Pt Pt Pt Pt Pt Pt Pt Pt Pt Pt Pt Pt Pt Pt Pt Pt Pt Pt Pt Pt Pt Pt Pt Pt Pt Pt Pt Pt Pt Pt Pt Pt Pt Pt Pt Pt Pt Pt Pt Pt Pt Pt Pt Pt Pt Pt Pt Pt Pt Pt Pt Pt Pt", "substrate_atoms": 72, "positions_from_the_learned_potential_A": [[3.93, 0.75, 7.33], [1.29, 0.75, 7.33], [2.61, 3.04, 7.33], [-0.0, 3.01, 8.52], [2.61, 1.51, 9.38], [5.22, 9.05, 9.8], [1.3, 2.27, 11.47], [-1.29, 2.27, 11.46], [-2.61, 9.04, 11.46], [0.0, 0.0, 13.06], [-0.0, 3.04, 13.61], [2.61, 1.51, 14.12], [-1.3, 3.76, 15.77], [1.3, 3.77, 15.77], [0.0, 1.52, 15.72], [2.62, 1.51, 17.33], [10.37, 0.0, 17.79], [-0.0, 3.04, 18.74], [1.32, 5.27, 7.33], [-1.32, 5.27, 7.33], [0.0, 7.56, 7.33], [-2.61, 7.54, 8.52], [0.0, 6.03, 9.38], [7.84, 4.52, 9.8], [-1.31, 6.79, 11.47], [-3.91, 6.79, 11.46], [0.0, 4.51, 11.46], [-2.61, 4.53, 13.06], [-2.63, 7.54, 13.61], [-0.01, 6.03, 14.13], [-3.91, 8.28, 15.77], [-1.32, 8.29, 15.73], [-2.61, 6.04, 15.76], [-0.05, 6.0, 17.36], [7.83, 4.53, 17.87], [-2.63, 7.52, 18.76], [9.16, 0.75, 7.33], [6.52, 0.75, 7.33], [7.84, 3.04, 7.33], [5.22, 3.01, 8.52], [7.84, 1.51, 9.38], [-0.0, 9.05, 9.8], [6.52, 2.27, 11.47], [3.93, 2.27, 11.46], [2.61, 9.04, 11.46], [5.23, 0.0, 13.06], [5.24, 3.01, 13.61], [7.84, 1.52, 14.13], [3.93, 3.77, 15.72], [6.52, 3.77, 15.76], [5.23, 1.52, 15.77], [7.83, 1.57, 17.36], [0.03, 9.0, 17.8], [5.25, 3.0, 18.76], [6.55, 5.27, 7.33], [3.91, 5.27, 7.33], [5.23, 7.56, 7.33], [2.61, 7.54, 8.52], [5.23, 6.03, 9.38], [2.61, 4.52, 9.8], [3.91, 6.79, 11.47], [1.32, 6.79, 11.46], [5.23, 4.51, 11.46], [2.61, 4.53, 13.06], [2.61, 7.54, 13.57], [5.23, 6.03, 14.13], [1.3, 8.3, 15.68], [3.92, 8.3, 15.67], [2.61, 6.03, 15.67], [5.28, 6.0, 17.36], [2.66, 4.59, 17.79], [2.61, 7.54, 18.29], [6.25, 5.0, 31.07], [-2.59, 4.53, 28.9], [4.64, 5.46, 26.76], [6.24, 4.99, 24.61], [-2.59, 4.53, 22.43], [6.55, 5.31, 20.05], [3.43, 4.3, 31.07], [5.04, 3.84, 28.9], [1.83, 4.76, 26.76], [3.46, 4.22, 24.65], [5.1, 3.84, 22.28], [3.98, 5.26, 19.98], [5.44, 2.21, 31.07], [7.05, 1.75, 28.9], [3.84, 2.68, 26.76], [5.49, 2.22, 24.59], [7.1, 1.81, 22.38], [7.81, 3.01, 20.04], [0.62, 3.61, 31.07], [2.23, 3.14, 28.9], [-0.99, 4.07, 26.76], [0.59, 3.64, 24.59], [2.07, 3.0, 22.43], [1.35, 5.28, 19.95], [2.63, 1.52, 31.07], [4.24, 1.05, 28.9], [1.02, 1.98, 26.76], [2.63, 1.52, 24.65], [4.19, 1.27, 22.43], [2.66, 3.01, 19.87], [-0.59, 8.48, 31.07], [1.02, 8.01, 28.9], [-2.19, 8.94, 26.76], [-0.66, 8.5, 24.65], [0.72, 8.28, 22.5], [6.51, 0.73, 19.97], [8.26, 2.91, 31.07], [-0.58, 2.44, 28.9], [6.65, 3.37, 26.76], [8.27, 2.91, 24.61], [-0.61, 2.49, 22.28], [-1.28, 5.25, 20.05], [-0.18, 0.82, 31.07], [1.42, 0.36, 28.9], [8.66, 1.28, 26.76], [-0.12, 0.88, 24.65], [1.63, 0.3, 22.42], [1.29, 0.8, 19.87], [-3.4, 7.78, 31.07], [-1.79, 7.32, 28.9], [5.44, 8.24, 26.76], [-3.41, 7.74, 24.59], [-1.82, 7.27, 22.28], [3.88, 0.72, 19.88], [-1.39, 5.7, 31.07], [0.22, 5.23, 28.9], [-3.0, 6.16, 26.76], [-1.39, 5.71, 24.6], [0.15, 5.24, 22.38], [-0.04, 7.51, 19.99], [7.45, 0.13, 31.07], [3.84, 8.71, 28.9], [5.85, 0.59, 26.76], [7.5, 0.12, 24.56], [4.21, 8.83, 22.5], [9.13, 0.8, 19.98], [4.24, 7.09, 31.07], [5.85, 6.62, 28.9], [2.63, 7.55, 26.76], [4.21, 7.05, 24.56], [5.88, 6.56, 22.38], [5.21, 7.57, 19.95], [1.42, 6.39, 31.07], [3.03, 5.93, 28.9], [-0.18, 6.85, 26.76], [1.41, 6.43, 24.56], [2.96, 5.54, 22.51], [2.62, 7.54, 20.98]], "relaxed_positions_A": [[3.93, 0.75, 7.33], [1.29, 0.75, 7.33], [2.61, 3.04, 7.33], [-0.0, 3.01, 8.52], [2.61, 1.51, 9.38], [5.22, 9.05, 9.8], [1.3, 2.27, 11.47], [-1.29, 2.27, 11.46], [-2.61, 9.04, 11.46], [0.0, 0.0, 13.06], [0.0, 3.03, 13.61], [2.61, 1.51, 14.13], [-1.3, 3.76, 15.75], [1.3, 3.77, 15.76], [-0.01, 1.52, 15.72], [2.61, 1.5, 17.37], [10.38, -0.02, 17.77], [-0.01, 3.03, 18.74], [1.32, 5.27, 7.33], [-1.32, 5.27, 7.33], [0.0, 7.56, 7.33], [-2.61, 7.54, 8.52], [0.0, 6.03, 9.38], [7.84, 4.52, 9.8], [-1.31, 6.79, 11.47], [-3.91, 6.79, 11.46], [0.0, 4.51, 11.46], [-2.61, 4.53, 13.06], [-2.62, 7.53, 13.61], [-0.01, 6.03, 14.13], [-3.91, 8.29, 15.76], [-1.32, 8.29, 15.73], [-2.62, 6.04, 15.75], [-0.04, 6.01, 17.37], [7.83, 4.52, 17.83], [-2.62, 7.51, 18.75], [9.16, 0.75, 7.33], [6.52, 0.75, 7.33], [7.84, 3.04, 7.33], [5.22, 3.01, 8.52], [7.84, 1.51, 9.38], [-0.0, 9.05, 9.8], [6.52, 2.27, 11.47], [3.93, 2.27, 11.46], [2.61, 9.04, 11.46], [5.23, 0.0, 13.06], [5.24, 3.0, 13.61], [7.84, 1.51, 14.13], [3.93, 3.76, 15.72], [6.52, 3.77, 15.74], [5.22, 1.52, 15.76], [7.82, 1.55, 17.37], [0.03, 9.0, 17.79], [5.25, 3.02, 18.76], [6.55, 5.27, 7.33], [3.91, 5.27, 7.33], [5.23, 7.56, 7.33], [2.61, 7.54, 8.52], [5.23, 6.03, 9.38], [2.61, 4.52, 9.8], [3.91, 6.79, 11.47], [1.32, 6.79, 11.46], [5.23, 4.51, 11.46], [2.61, 4.53, 13.06], [2.61, 7.54, 13.58], [5.23, 6.03, 14.13], [1.31, 8.29, 15.69], [3.91, 8.3, 15.68], [2.61, 6.04, 15.69], [5.26, 6.01, 17.37], [2.65, 4.57, 17.78], [2.61, 7.54, 18.43], [6.25, 5.03, 31.03], [-2.59, 4.56, 28.86], [4.64, 5.49, 26.72], [6.26, 5.02, 24.61], [-2.6, 4.55, 22.39], [6.54, 5.29, 20.01], [3.43, 4.33, 31.03], [5.04, 3.86, 28.86], [1.83, 4.79, 26.72], [3.44, 4.25, 24.62], [5.09, 4.1, 22.29], [3.96, 5.24, 19.99], [5.44, 2.24, 31.03], [7.05, 1.78, 28.86], [3.84, 2.7, 26.72], [5.47, 2.27, 24.6], [6.96, 1.94, 22.38], [7.84, 3.02, 20.0], [0.62, 3.64, 31.03], [2.23, 3.17, 28.86], [-0.98, 4.1, 26.72], [0.58, 3.64, 24.6], [1.78, 2.85, 22.37], [1.33, 5.28, 19.94], [2.63, 1.55, 31.03], [4.24, 1.08, 28.86], [1.02, 2.01, 26.72], [2.63, 1.54, 24.62], [4.18, 1.59, 22.38], [2.63, 2.99, 19.87], [-0.59, 8.51, 31.03], [1.02, 8.04, 28.86], [-2.19, 8.97, 26.72], [-0.65, 8.54, 24.62], [0.68, 8.53, 22.43], [6.52, 0.74, 19.96], [8.26, 2.94, 31.03], [-0.58, 2.47, 28.86], [6.65, 3.4, 26.72], [8.26, 2.93, 24.6], [-0.84, 2.4, 22.25], [-1.29, 5.27, 19.99], [-0.18, 0.85, 31.03], [1.43, 0.38, 28.86], [8.66, 1.31, 26.72], [-0.11, 0.89, 24.61], [1.89, 0.19, 22.37], [1.3, 0.75, 19.86], [-3.4, 7.81, 31.03], [-1.79, 7.35, 28.86], [5.45, 8.27, 26.72], [-3.39, 7.77, 24.6], [-1.64, 7.19, 22.27], [3.9, 0.73, 19.9], [-1.39, 5.72, 31.03], [0.22, 5.26, 28.86], [-2.99, 6.18, 26.72], [-1.39, 5.72, 24.6], [0.09, 5.12, 22.37], [-0.04, 7.52, 19.99], [7.45, 0.15, 31.03], [3.84, 8.74, 28.86], [5.85, 0.61, 26.72], [7.56, 0.14, 24.48], [4.46, 8.77, 22.43], [9.14, 0.8, 19.98], [4.24, 7.12, 31.03], [5.85, 6.65, 28.86], [2.63, 7.58, 26.72], [4.18, 7.02, 24.49], [6.05, 6.63, 22.38], [5.2, 7.55, 19.95], [1.42, 6.42, 31.03], [3.03, 5.95, 28.86], [-0.18, 6.88, 26.72], [1.38, 6.5, 24.49], [2.74, 5.37, 22.43], [2.63, 7.55, 21.12]], "largest_force_eV_per_A": 0.078}, "notes_on_the_results": {"warnings": ["The joined cell has rearranged, moving an atom of Pt in Pt by 1.3 Å, and another search could end elsewhere."]}, "run_times": ["structure search with the learned potential PET-MAD and D3 (150 atoms): 189 s on 16 vCPUs (Intel Xeon).", "r²SCAN+rVV10 relaxation of a slab in our DFT code, 6 runs (72 to 150 atoms): 256 to 4,464 s each on 16 vCPUs (Intel Xeon).", "r²SCAN+rVV10 single point of a slab in our DFT code, 3 runs (150 atoms): 943 to 1,516 s each on 60 vCPUs (Intel Xeon).", "r²SCAN+rVV10 single point of a slab in our DFT code, 3 runs (72 atoms): 484 to 697 s each on 16 vCPUs (Intel Xeon).", "r²SCAN+rVV10 relaxation of a slab in our DFT code (78 atoms): 112 s on 16 vCPUs (Intel Xeon).", "r²SCAN+rVV10 single point of a slab in our DFT code (78 atoms): 180 s on 16 vCPUs (Intel Xeon)."]}